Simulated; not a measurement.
{"formula": "ScZrCo2", "space_group": "P4/mmm", "property": "relaxed structure and formation energy", "method": {"name": "r²SCAN", "program": "dft", "known_error": "On magnetic metals in our tests, it missed measured formation enthalpies by 0.08 eV per atom and volumes by 2% on average. Its competing phases and elements may have used any of our builds. Put on one zero, their energies agreed within 0.13 meV per atom in nine of ten, but about one magnetic run in fifty ended in another state."}, "notes": ["A learned potential took the relaxation's first steps, and DFT finished it. No distortion of lower symmetry was looked for, except any that an order of spins or orbitals brings, so the crystal may be unstable against one.", "The hull is built from a list of measured and predicted phases of these elements, in the same method. Most of those were relaxed by a learned potential and then loosely by DFT, which in a few left the potential's cell as it was.", "In our tests the cohesive energies of 22 transition metals missed by 0.4 eV per atom on average, and a compound carries its elements' errors in proportion.", "The states at the Fermi level are averaged over about 0.1 eV.", "The formation energy is relative to hcp Sc (ferromagnetic in r²SCAN, unlike the real metal; the moments lower that metal by about 40 meV per Sc atom), ω-Zr (lower in r²SCAN than its usual form) and ferromagnetic fcc Co (lower in r²SCAN than its usual form).", "r²SCAN puts the magnetic metals Cr, Fe and Co too low in energy beside many of their compounds, so one that has been made can seem unstable, most of all where that element is among its competing phases. In our tests, the formation energies of CoSb, Co₂P, Zr₂Co, HfCo₂, FeGe, FeSi and Cr₃Si lay about 0.1 to 0.2 eV per atom above measured ones, but those of Pt's alloys with Cr or Fe (CrPt₃, FePt, FePt₃ and Fe₃Pt) lay about as far below.", "r²SCAN can give a metal moments that are too large, or that the real one lacks, and can choose the wrong order."], "structure": {"cell": {"a": 3.181, "c": 6.36}, "sites": [["Sc", "1a", 0, 0, 0], ["Zr", "1b", 0, 0, 0.5], ["Co", "2h", 0.5, 0.5, 0.2564]], "relaxed_in": "r²SCAN", "before_relaxation": {"source": "a guess, made by putting other elements into a known structure and scaling its cell", "space_group": "P4/mmm", "cell": {"a": 3.137, "c": 6.428}, "sites": [["Sc", "1a", 0, 0, 0], ["Zr", "1b", 0, 0, 0.5], ["Co", "2h", 0.5, 0.5, 0.2681]]}}, "values": {"formation_energy_eV_per_atom": -0.337, "energy_above_hull_meV_per_atom": 7, "cohesive_energy_eV_per_atom": 5.13, "band_gap_eV": 0.0, "states_at_fermi_level_per_eV_per_atom": 0.39, "unenhanced_sommerfeld_coefficient_mJ_per_K2_per_mol_of_atoms": 0.92, "density_g_per_cm3": 6.56, "volume_Å3_per_atom": 16.09, "magnetic_order": "ferromagnetic", "kind_of_order_is_decided_in_this_method": true, "net_moment_μB_per_formula_unit": 1.19, "dimensions_of_bonding": 3, "is_polar": false, "nearest_neighbours_Å": {"Zr–Co": 2.73, "Sc–Co": 2.78}, "neighbours": {"Sc": "8 Co at 2.78 Å, 2 Zr at 3.18 Å and 4 Sc at 3.18 Å", "Zr": "8 Co at 2.73 Å, 2 Sc at 3.18 Å and 4 Zr at 3.18 Å", "Co": "4 Zr at 2.73 Å, 4 Sc at 2.78 Å and 6 Co (1 at 3.10, 4 at 3.18 and 1 at 3.26 Å)"}, "lowest_mixture_of_other_formulas": [{"formula": "ScZr2Co3", "space_group": "P-3m1", "share_of_atoms": 0.5, "formation_energy_eV_per_atom": -0.339, "structure_is_from": "Alexandria"}, {"formula": "Sc2ZrCo3", "space_group": "P-3m1", "share_of_atoms": 0.5, "formation_energy_eV_per_atom": -0.333, "structure_is_from": "Alexandria"}], "energy_above_that_mixture_meV_per_atom": -1}, "notes_on_the_results": {"notes": ["The crystal lies 7 meV per atom above another structure of this formula, one from the Materials Project in space group Fm-3m. That structure has a formation energy of −0.344 eV per atom and 16.0 Å³ per atom, and is listed with 4 atoms in its primitive cell. On its own mesh of k-points, that structure's gap is zero in r²SCAN."]}, "run_times": {"relaxation_and_ground_state": ["The learned potential PET-OMat, first guess at the structure, which DFT may not use (4 atoms): 9 s on 4 vCPUs (AMD EPYC).", "r²SCAN single point, 16 runs: from 4 s (4 atoms, 486 k-points, light settings) to 54 s (8 atoms, 676 k-points, spin-polarised) on 4 vCPUs, summing to 5.2 min.", "r²SCAN single point (8 atoms, 640 k-points, spin-polarised): 15 s on 16 vCPUs (Intel Xeon).", "r²SCAN relaxation (4 atoms, 576 k-points, spin-polarised, 5 steps): 28 s on 4 vCPUs (Intel Xeon).", "r²SCAN relaxation, 6 runs (spin-polarised): from 13 s (4 atoms, 3,150 k-points, 5 steps) to 31 s (8 atoms, 640 k-points, 4 steps) on 16 vCPUs (Intel Xeon), summing to 1.9 min.", "r²SCAN single point (4 atoms, 486 k-points, spin-polarised, light settings): 26 s on 4 vCPUs (Intel Xeon).", "r²SCAN single point with band energies (4 atoms, 3,150 k-points, bands at 306 k-points, spin-polarised): 12 s on 16 vCPUs (Intel Xeon).", "Together these used 63 vCPU-minutes."]}}